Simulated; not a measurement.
{"formula": "RbNaTa2O6", "space_group": "P4/mmm", "property": "orbital make-up of the electronic states", "method": {"name": "r²SCAN, with Löwdin's projections of the states", "program": "our DFT code", "known_error": "In our tests on 61 crystals, our DFT code and VASP agreed within 0.05 eV on a centre and 1 point on a share nine times in ten, but another choice of orbitals often changes a share by 10 to 60% of itself, and typically moves a centre by 0.1 eV, or by 0.3 for an early metal's d and 0.7 for a metal's p."}, "notes": ["Our DFT code projects the states on free atoms' orbitals, made orthogonal by Löwdin's method, and our own script averages over energy, so counts and shares are approximate.", "A shell's centre is the mean energy of the middle 80% of its filled states, over all its element's atoms, and its marks are the means around their 10% and 90% points. Its count includes its share of the bonds, so a formally empty shell has one too.", "What a shell has below the lowest energy that is counted, as in the 2s bands of N, O and F, is left out, so its count can be short.", "Energies are from the valence-band top, and states are counted down to −12 eV, or −17 for Rb 4p. A shell may have gaps between its marks, so its centre is a mean and needn't be a level. Weight in a distant band can pull a mark far out, and the centre too.", "The shares of the highest filled and the lowest empty state are means over any states that are degenerate with them. Those within 0.3 eV can differ, since a flatter band nearby can outweigh that state.", "The rest of the states lies in shells that aren't named, such as most elements' outer s, or in no orbital, as between the atoms. Most metals' empty p shells aren't projected on, so their neighbours' counts and shares take in part of that weight.", "These states are calculated without spin–orbit coupling, which would split Rb 4p and Ta 5d.", "The remaining notes are on the crystal's structure and ground state.", "The gap in r²SCAN is typically 20 to 30% too narrow, by our tests.", "With spin–orbit coupling a gap in r²SCAN is usually too narrow, so it needn't be nearer the real one than the gap without."], "structure": {"cell": {"a": 3.989, "c": 7.969}, "sites": [["Rb", "1a", 0, 0, 0], ["Na", "1b", 0, 0, 0.5], ["Ta", "2h", 0.5, 0.5, 0.2545], ["O", "1c", 0.5, 0.5, 0], ["O", "1d", 0.5, 0.5, 0.5], ["O", "4i", 0, 0.5, 0.2597]], "relaxed_in": "r²SCAN", "starting_structure": "a calculated one, made by putting other elements into a structure from the Materials Project or the Crystallography Open Database and relaxing it with the learned potential PET-OMat"}, "values": {"filled_shells": {"Rb 4p": {"electrons_per_atom": 5.9, "centre_eV": -8.3, "lower_mark_eV": -8.6, "upper_mark_eV": -6.4}, "Ta 5d": {"electrons_per_atom": 2.3, "centre_eV": -3.7, "lower_mark_eV": -5.5, "upper_mark_eV": -2.1}, "O 2p": {"electrons_per_atom": 5.0, "centre_eV": -2.29, "lower_mark_eV": -4.8, "upper_mark_eV": -0.6}}, "shares_within_0.3_eV_of_the_valence_band_top_percent": {"O 2p": 99, "the rest": 1}, "shares_within_0.3_eV_of_the_conduction_band_bottom_percent": {"Ta 5d": 96, "O 2p": 3, "the rest": 1}, "shares_of_the_highest_filled_state_percent": {"O 2p": 99, "the rest": 1}, "shares_of_the_lowest_empty_state_percent": {"Ta 5d": 99, "the rest": 1}}, "ground_state": {"method": "r²SCAN", "program": "our DFT code", "energy_above_hull_meV_per_atom": 24, "magnetic_order": "none"}, "notes_on_the_results": {"notes": ["The highest energy at which Rb 4p holds most of the states is −8.05 eV, and the next band begins 2.45 eV above that."]}, "run_times": {"this_property": ["Our DFT code, r²SCAN single point with density of states (10 atoms, 196 k-points, 1,372-point k-mesh for the density of states): 14 s on 16 vCPUs (Intel Xeon)."]}}